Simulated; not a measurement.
{"material": "amorphous Hf₃₂Zr₂₇Sr₂₃Al₁₈ oxide", "family": "amorphous high-κ oxides", "design": {"base": "Hf", "second": "Al", "second_percent": 18, "third": "Zr", "third_percent": 27, "fourth": "Sr", "fourth_percent": 23, "nitrogen": 0}, "nominal_atomic_percent": {"Al": 6.72, "Hf": 11.94, "O": 62.69, "Sr": 8.58, "Zr": 10.07}, "method": "One cell of this glass, which learned potentials quenched from the melt and DFT then relaxed. One cell's values scatter about the glass's. Springs kept the hot anions from pairing. So fast a quench leaves more disorder than a real glass has, and the composition may really crystallise or unmix. VASP then calculated the cells in r²SCAN+rVV10 at one k-point, without spin. A cell counts as relaxed if no force is over 0.15 eV/Å. A learned potential proposes how the ions follow a strain or a field, and directions in which it slides are pinned. That can leave one cell's modulus a fifth too high. The moduli are Voigt's averages, an upper bound. Neighbours are counted within 1.32 times the cation's usual distance to its three nearest anions, and their means are over the cations. The mean bond length averages each kind of bond's median. The formation energy is from the elements' crystals and molecules, whose runs had their own cutoff and k-meshes, with no correction. The electrons' responses are plain r²SCAN's. The spectrum is of independent electrons on a finer mesh, with the empty bands raised by HSE06's shift. Tauc's line is fitted where α is 30,000 to 200,000 per cm, and no gap is given where it ends well below the cells' lowest transitions. The index is at 633 nm, from ε∞ in a finite field, with that spectrum's dispersion.", "check_against_measurements": {"summary": "Against measurements on dense films and bulk glasses of oxides and oxynitrides, this method's mean error, and its root-mean-square error in a change, were: density 1% low and 5% (45 cases); Young's modulus 18% low and 21% (29 cases); index 1% high and 3% (34 cases); dielectric constant κ 3% low and 37% (76 cases); Tauc gap 13% low and 23% (31 cases, and 1 with no value). Over amorphous materials of all sorts, they were 1% high and 2% for 50 bond lengths, and 1% high and 13% for 53 coordination numbers. No formation energy or thermal conductivity was compared.", "properties": {"density": {"bar": "met", "least_change_taken_as_resolved": "12%"}, "Young's modulus": {"bar": "missed, with an error in a change of 21% (23% among films), against a bar of 11% and 64% for predicting no change", "least_change_taken_as_resolved": "26%"}, "refractive index": {"bar": "missed, with an error in a change of 4.1% among films, against a bar of 3.5% and 19% for predicting no change", "least_change_taken_as_resolved": "7%"}, "dielectric constant κ": {"bar": "missed, with an error in a change of 37% (45% among films), against a bar of 15% and 90% for predicting no change", "least_change_taken_as_resolved": "57%"}, "Tauc gap": {"bar": "missed, with an error in a change of 23%, against a bar of 9% and 39% for predicting no change", "least_change_taken_as_resolved": "26%"}, "mean bond length": {"bar": "missed, with an error in a change of 2.7% among films, against a bar of 2% and 22% for predicting no change", "least_change_taken_as_resolved": "4%"}, "mean coordination number": {"bar": "missed, with an error in a change of 13% (15% among films), against a bar of 10% and 69% for predicting no change", "least_change_taken_as_resolved": "17%"}}}, "atoms_in_the_cell": {"Al": 6, "Hf": 12, "O": 61, "Sr": 8, "Zr": 10}, "density_g_per_cm3": 6.137, "youngs_modulus_gpa": 106.357, "mean_coordination": 5.917, "mean_bond_length_angstrom": 2.175, "formation_energy_ev_per_atom": -3.581, "static_dielectric_constant": 15.735, "refractive_index": 1.95, "tauc_gap_ev": 5.544, "bulk_modulus_gpa": 99.22, "shear_modulus_gpa": 40.246, "electronic_dielectric_constant": 3.699, "hse06_gap_between_levels_at_gamma_ev": 5.451, "failures": [], "structure_from_the_learned_potential": {"cubic_cell_side_angstrom": 11.008, "positions_angstrom": {"Al": [[10.33, 6.136, 1.015], [9.809, 8.867, 1.302], [9.484, 1.867, 7.441], [3.594, 1.248, 0.802], [9.665, 6.607, 9.11], [1.222, 7.205, 10.457]], "Hf": [[0.263, 1.167, 0.151], [5.931, 4.652, 1.718], [0.874, 5.107, 4.437], [6.953, 2.793, 4.875], [9.543, 4.483, 6.386], [9.65, 2.943, 2.491], [2.356, 4.288, 1.033], [4.171, 4.96, 6.671], [0.508, 1.629, 4.882], [1.406, 7.095, 6.917], [8.488, 5.753, 3.4], [10.163, 8.257, 4.79]], "O": [[1.118, 5.866, 0.599], [4.922, 0.254, 1.308], [6.874, 10.244, 3.156], [1.077, 10.764, 4.594], [10.43, 10.523, 1.06], [9.513, 5.615, 10.552], [10.857, 1.166, 6.674], [8.593, 0.676, 8.32], [9.066, 7.16, 1.962], [9.307, 10.023, 5.384], [9.895, 6.148, 4.866], [5.417, 7.999, 8.634], [2.172, 2.552, 5.111], [0.446, 6.802, 8.887], [0.639, 0.358, 9.463], [2.592, 8.725, 7.166], [8.876, 5.686, 7.818], [10.049, 3.351, 8.161], [6.593, 0.944, 5.838], [0.14, 1.504, 2.78], [8.449, 2.735, 6.318], [6.565, 6.277, 2.876], [5.781, 3.309, 3.149], [6.072, 3.655, 10.998], [10.371, 5.018, 2.494], [5.964, 6.872, 10.951], [8.021, 4.279, 2.075], [8.226, 1.972, 3.473], [7.747, 4.765, 5.101], [6.872, 9.425, 6.951], [5.142, 8.504, 2.241], [10.459, 3.489, 4.606], [2.961, 5.081, 4.982], [5.416, 5.144, 8.376], [10.671, 8.074, 6.715], [3.536, 2.723, 1.671], [3.492, 3.321, 7.784], [0.582, 5.07, 6.51], [8.036, 7.963, 4.365], [4.025, 5.191, 2.167], [9.424, 2.176, 0.622], [2.828, 7.8, 10.216], [3.78, 1.579, 10.103], [10.821, 7.908, 0.242], [4.588, 10.653, 7.816], [5.015, 9.569, 5.004], [6.568, 10.394, 9.913], [6.244, 2.21, 8.526], [2.034, 0.371, 0.953], [3.49, 4.74, 10.364], [1.779, 4.095, 2.958], [8.01, 9.125, 0.829], [10.703, 8.885, 2.933], [2.902, 6.043, 7.906], [8.608, 8.037, 9.078], [4.868, 6.87, 6.042], [1.245, 7.149, 4.79], [5.064, 3.439, 5.539], [4.078, 1.209, 3.875], [1.146, 3.017, 0.042], [2.777, 9.479, 2.861]], "Sr": [[2.875, 10.268, 9.559], [3.711, 7.152, 3.675], [3.898, 1.349, 6.299], [10.286, 10.036, 7.931], [7.346, 0.608, 1.121], [7.192, 6.916, 6.728], [1.33, 3.989, 8.703], [8.269, 3.695, 9.899]], "Zr": [[7.359, 10.196, 5.141], [3.673, 3.27, 3.71], [7.011, 8.253, 2.445], [1.039, 10.433, 2.667], [4.757, 3.196, 9.422], [4.368, 6.501, 9.639], [4.553, 10.392, 3.096], [6.588, 0.299, 8.13], [4.587, 8.827, 6.832], [6.952, 8.447, 10.054]]}}, "structure_relaxed_by_dft": {"cubic_cell_side_angstrom": 10.98, "positions_angstrom": {"Al": [[10.294, 6.129, 1.024], [9.778, 8.852, 1.297], [9.466, 1.842, 7.434], [3.582, 1.261, 0.792], [9.644, 6.591, 9.089], [1.219, 7.19, 10.442]], "Hf": [[0.263, 1.172, 0.152], [5.927, 4.643, 1.717], [0.878, 5.087, 4.437], [6.932, 2.783, 4.874], [9.52, 4.46, 6.371], [9.625, 2.947, 2.488], [2.355, 4.292, 1.032], [4.174, 4.949, 6.649], [0.483, 1.607, 4.869], [1.399, 7.071, 6.908], [8.456, 5.752, 3.412], [10.152, 8.244, 4.786]], "O": [[1.106, 5.862, 0.62], [4.907, 0.264, 1.289], [6.853, 10.225, 3.125], [1.084, 10.72, 4.587], [10.4, 10.504, 1.057], [9.482, 5.603, 10.532], [10.831, 1.132, 6.668], [8.578, 0.665, 8.335], [9.029, 7.149, 1.95], [9.289, 10.012, 5.363], [9.872, 6.135, 4.868], [5.393, 7.987, 8.616], [2.131, 2.568, 5.097], [0.451, 6.783, 8.869], [0.665, 0.343, 9.446], [2.587, 8.701, 7.171], [8.856, 5.661, 7.811], [10.038, 3.33, 8.137], [6.558, 0.935, 5.816], [0.133, 1.5, 2.774], [8.431, 2.704, 6.308], [6.535, 6.267, 2.879], [5.765, 3.298, 3.146], [6.062, 3.63, 10.974], [10.338, 5.02, 2.503], [5.976, 6.831, 10.919], [7.997, 4.274, 2.077], [8.203, 1.968, 3.469], [7.726, 4.747, 5.106], [6.852, 9.4, 6.928], [5.126, 8.491, 2.174], [10.425, 3.48, 4.597], [2.957, 5.076, 4.972], [5.418, 5.128, 8.347], [10.64, 8.053, 6.711], [3.535, 2.73, 1.663], [3.48, 3.311, 7.755], [0.585, 5.062, 6.507], [8.021, 7.939, 4.357], [4.017, 5.186, 2.151], [9.406, 2.187, 0.614], [2.833, 7.77, 10.223], [3.764, 1.576, 10.066], [10.784, 7.898, 0.227], [4.573, 10.633, 7.785], [5.011, 9.524, 4.968], [6.523, 10.367, 9.882], [6.246, 2.22, 8.488], [2.03, 0.388, 0.964], [3.482, 4.725, 10.329], [1.766, 4.088, 2.944], [7.997, 9.116, 0.809], [10.672, 8.852, 2.918], [2.9, 6.021, 7.893], [8.598, 8.025, 9.04], [4.865, 6.852, 6.024], [1.243, 7.136, 4.786], [5.042, 3.419, 5.529], [4.039, 1.197, 3.86], [1.147, 3.015, 0.047], [2.77, 9.441, 2.842]], "Sr": [[2.908, 10.225, 9.555], [3.698, 7.141, 3.637], [3.836, 1.338, 6.284], [10.267, 9.985, 7.972], [7.329, 0.628, 1.088], [7.191, 6.91, 6.72], [1.337, 3.972, 8.683], [8.247, 3.69, 9.847]], "Zr": [[7.342, 10.167, 5.11], [3.659, 3.266, 3.704], [6.99, 8.236, 2.422], [1.036, 10.402, 2.653], [4.751, 3.185, 9.391], [4.359, 6.478, 9.616], [4.545, 10.366, 3.07], [6.568, 0.3, 8.098], [4.577, 8.805, 6.808], [6.941, 8.426, 10.028]]}}, "run_times": ["melt and quench on the learned potential PET-MAD-S 1.6 (with VASP's single points, to correct its pressure), 6 runs (97 to 104 atoms): 5,423 to 7,720 s each on 4 vCPUs (AMD EPYC, Intel Xeon).", "r²SCAN+rVV10 relaxation in VASP, 6 runs (97 to 104 atoms): 352 to 1,618 s each on 16 vCPUs (AMD EPYC).", "r²SCAN response to a field in VASP, 4 runs (97 to 102 atoms): 1,129 to 2,514 s each on 16 vCPUs (AMD EPYC, Intel Xeon).", "r²SCAN+rVV10 force constants in VASP, 4 runs (97 to 102 atoms): 730 to 1,817 s each on 16 vCPUs (AMD EPYC).", "r²SCAN+rVV10 elastic constants in VASP, 6 runs (97 to 104 atoms): 790 to 2,531 s each on 16 vCPUs (AMD EPYC, Intel Xeon).", "HSE06 levels in VASP, 4 runs (97 to 102 atoms): 280 to 547 s each on 16 vCPUs (AMD EPYC, Intel Xeon).", "r²SCAN optical spectrum in VASP, 4 runs (97 to 102 atoms): 620 to 1,124 s each on 16 vCPUs (AMD EPYC, Intel Xeon)."]}